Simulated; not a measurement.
{"formula": "Pb2CdUO6", "space_group": "P2_1/c", "property": "Bader charges", "method": {"name": "r²SCAN, with Bader's analysis of the density", "program": "our DFT code", "known_error": "In our tests on over 100 crystals, our DFT code's and VASP's mean charges of an element differed by 0.01 e in the median, and by about 0.3 e at most, in perchlorates, where our DFT code's match a calculation with all the electrons."}, "notes": ["Sites are numbered by element in the order of the structure's list, and are given only where an element's atoms differ by 0.05 e or more.", "A Bader charge is not an oxidation state: in a salt it's usually smaller, and in an alloy it also counts how the atoms share the space.", "Our own script averages the atoms' charges, and gives any maximum of the density on a bond between two like atoms of a non-metal or metalloid to those atoms.", "The values leave out spin–orbit coupling.", "The remaining notes are on the crystal's structure and ground state.", "Where empty 5f levels set the gap, that in r²SCAN can be far narrower than a hybrid functional's, and we haven't tested it against measurement.", "With spin–orbit coupling a gap in r²SCAN is usually too narrow, so it needn't be nearer the real one than the gap without."], "structure": {"cell": {"a": 5.884, "b": 6.1, "c": 10.408, "beta": 124.46}, "sites": [["Pb", "4e", 0.2453, 0.0462, 0.7341], ["Cd", "2a", 0, 0, 0], ["U", "2d", 0.5, 0, 0.5], ["O", "4e", 0.1672, 0.1742, 0.4751], ["O", "4e", 0.2774, 0.7255, 0.4518], ["O", "4e", 0.3497, 0.0415, 0.2577]], "relaxed_in": "r²SCAN", "starting_structure": "a calculated one from the Materials Project"}, "values": {"mean_charges_e": {"Pb": 1.4, "Cd": 1.35, "U": 2.92, "O": -1.18}, "charges_of_unlike_sites_e": {"O1": -1.19, "O2": -1.15, "O3": -1.21}, "mean_basin_volumes_Å3": {"Pb": 21.3, "Cd": 14.5, "U": 14.0, "O": 13.8}}, "ground_state": {"method": "r²SCAN", "program": "our DFT code", "energy_above_hull_meV_per_atom": 20, "magnetic_order": "none"}, "run_times": {"this_property": ["Our DFT code, r²SCAN single point with Bader charges (20 atoms, 126 k-points): 15 s on 16 vCPUs (AMD EPYC)."]}}